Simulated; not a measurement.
{"formula": "Y2Cu2Au", "space_group": "P4/mbm", "property": "plasma frequency and Fermi velocity", "method": {"name": "r²SCAN", "program": "The DFT code and BoltzTraP2 26.3.1", "known_error": "In our tests on 28 metals, its plasma frequencies missed the measured ones by 13% in the median and were mostly too high, most of all in the magnets Fe and FeSn, at 1.7 and 2.6 times the measured."}, "notes": ["BoltzTraP2 interpolated the bands from 684 irreducible k-points. The sums over the Fermi surface are at 300 K, without spin–orbit coupling. The plasma frequency is Drude's, unscreened. All electrons are taken to have one mean free path λ, which isn't calculated. Correlations that make electrons heavier are left out."], "values": {"plasma_frequency_eV": 4.33, "rms_fermi_velocity_1e5_m_per_s": 4.32, "resistivity_times_mean_free_path_1e-16_ohm_m2": 12.9, "lowest_plasma_frequency_eV": 4.15, "highest_plasma_frequency_eV": 4.69, "resistivity_times_mean_free_path_along_best_axis_1e-16_ohm_m2": 10.3, "resistivity_times_mean_free_path_along_worst_axis_1e-16_ohm_m2": 14.8}, "structure": {"cell": {"a": 7.291, "c": 3.729}, "sites": [["Y", "4g", 0.1822, 0.6822, 0], ["Cu", "4h", 0.3831, 0.8831, 0.5], ["Au", "2b", 0, 0, 0.5]], "relaxed_in": "r²SCAN", "starting_structure": "a calculated one from the Alexandria database"}, "ground_state": {"method": "r²SCAN", "program": "dft", "energy_above_hull_meV_per_atom": 85, "magnetic_order": "none"}, "notes_on_the_results": {"notes": ["The plasma frequency is 4.15 eV in the ab plane and 4.69 along c, with a root mean square of 4.33. On their own k-mesh, these sums have 0.77 states per eV and atom at the Fermi level.", "The resistivity times λ is 14.8 × 10⁻¹⁶ Ω m² in the ab plane and 10.3 along c, with a harmonic mean of 12.9."]}, "run_times": {"this_property": ["r²SCAN single point with band energies (10 atoms, 216 k-points, bands at 54 k-points): 17 s on 4 vCPUs (AMD EPYC).", "r²SCAN single point with band energies, 6 runs (10 atoms, 216 k-points): from 9 s (bands at 120 k-points) to 37 s (bands at 320 k-points) on 16 vCPUs, summing to 2.1 min.", "BoltzTraP2, band interpolation and Boltzmann transport, 4 runs (10 atoms, 10 bands): from 6 s (54 irreducible k-points) to 10 s (684 irreducible k-points) on 4 vCPUs (Intel Xeon), summing to 33 s.", "Together these used 36 vCPU-minutes."]}}